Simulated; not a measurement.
{"formula": "Rb2Pb2BiSb", "space_group": "P3m1", "property": "electric field gradients and quadrupole couplings", "method": {"name": "r²SCAN+rVV10", "program": "dft", "known_error": "In our tests on 74 crystals, 83 quadrupole couplings of various elements lay typically 10% from the measured ones, and within 25% four times in five, though small ones can be far off."}, "notes": ["The gradients are for atoms at rest. Vzz is the tensor's principal value of largest size. A coupling is the size of eQVzz/h, for the isotope's tabulated quadrupole moment Q (Stone, IAEA, INDC(NDS)-0833, 2021, and for Bi arXiv:2503.19488). A site's number counts its element's sites in the structure's order. The gradients are calculated with harder PAW data than usual, which can change the gradients at elements other than Bi by about a tenth.", "Spin–orbit coupling is left out, which can move the gradients at and beside Pb, Bi and Sb. In our tests it moved some heavy elements' by next to nothing, and Bi's in Bi₂Se₃ by over half.", "The remaining notes are on the crystal's structure and ground state.", "Without spin–orbit coupling, the gap in r²SCAN+rVV10 of a compound of Pb, Bi or Po can be far wider than the real one, as it is in PbTe and Bi₂Te₃.", "With spin–orbit coupling a gap in r²SCAN+rVV10 is usually too narrow, so it needn't be nearer the real one than the gap without."], "structure": {"cell": {"a": 4.618, "c": 13.178}, "sites": [["Rb", "1a", 0, 0, 0], ["Rb", "1b", "1/3", "2/3", 0.4944], ["Pb", "1c", "2/3", "1/3", 0.2913], ["Pb", "1c", "2/3", "1/3", 0.7956], ["Bi", "1a", 0, 0, 0.6821], ["Sb", "1b", "1/3", "2/3", 0.1841]], "relaxed_in": "r²SCAN+rVV10", "starting_structure": "a calculated one from the Open Quantum Materials Database"}, "values": {"sites": {"Rb1": {"Vzz_1e21_V_per_m2": -1.72, "asymmetry": 0.0, "isotope": "87Rb", "quadrupole_coupling_size_MHz": 5.56, "highest_NQR_line_MHz": 2.78}, "Rb2": {"Vzz_1e21_V_per_m2": -2.08, "asymmetry": 0.0, "isotope": "87Rb", "quadrupole_coupling_size_MHz": 6.7, "highest_NQR_line_MHz": 3.35}, "Pb1": {"Vzz_1e21_V_per_m2": -20.3, "asymmetry": 0.0}, "Pb2": {"Vzz_1e21_V_per_m2": -20.1, "asymmetry": 0.0}, "Bi": {"Vzz_1e21_V_per_m2": -23.9, "asymmetry": 0.0, "Vzz_axis": "along c", "isotope": "209Bi", "quadrupole_coupling_size_MHz": 244, "highest_NQR_line_MHz": 40.6}, "Sb": {"Vzz_1e21_V_per_m2": -15.9, "asymmetry": 0.0, "isotope": "121Sb", "quadrupole_coupling_size_MHz": 209, "highest_NQR_line_MHz": 62.6}}}, "ground_state": {"method": "r²SCAN+rVV10", "program": "dft", "energy_above_hull_meV_per_atom": 16, "magnetic_order": "none"}, "notes_on_the_results": {"notes": ["By Löwdin's projections, Bi's p orbital along the axis of Vzz holds 1.34 electrons, and the two across it 1.13 each on average. These counts move charge from anions to cations, so they compare only between sites with like neighbours, and to about 0.03 electron. In our tests such counts followed large changes of a gradient, but not always those of about 10%."]}, "run_times": {"this_property": ["r²SCAN+rVV10 single point with electric field gradients (6 atoms, 192 k-points, 800 eV cutoff): 69 s on 4 vCPUs (Intel Xeon).", "r²SCAN+rVV10 single point (6 atoms, 192 k-points): 31 s on 4 vCPUs (Intel Xeon).", "Together these used 6.7 vCPU-minutes."]}}